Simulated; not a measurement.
{"formula": "CaZnOS", "space_group": "P6_3mc", "property": "relaxed structure and ground state", "method": {"name": "LAK", "program": "VASP 6.6.1", "in_general": "The crystal is relaxed with density functional theory in VASP, a plane-wave PAW code, using LAK, a meta-GGA functional, with spin. DFT starts from a learned potential's guess (PET-MAD or PET-OMat) where that lies near the starting structure, and from the starting structure too where the guess goes far. A few collinear magnetic orders are tried wherever a moment survives, and the relaxation keeps the starting symmetry unless such an order lowers it. All this is at 0 K, for perfectly ordered crystals, without zero-point energy, spin–orbit coupling, a Hubbard U or long-range dispersion forces. VASP gives the energies, forces and stresses, and our own optimiser moves the atoms and the cell, with the stress corrected for the finite cutoff."}, "values": {"volume_Å3_per_atom": 17.71, "density_g_per_cm3": 3.6, "formation_energy_eV_per_atom": -2.132, "band_gap_eV": 3.65, "least_direct_gap_eV": 3.65, "magnetic_order": "none"}, "structure": {"cell": {"a": 3.772, "c": 11.5}, "sites": [["Ca", "2b", "1/3", "2/3", 0], ["Zn", "2a", 0, 0, 0.2299], ["O", "2a", 0, 0, 0.0631], ["S", "2b", "1/3", "2/3", 0.3135]], "relaxed_in": "LAK", "starting_structure": "a calculated one from the Materials Project", "before_relaxation": {"space_group": "P6_3mc", "cell": {"a": 3.779, "c": 11.515}, "sites": [["Ca", "2b", "1/3", "2/3", 0], ["Zn", "2a", 0, 0, 0.2287], ["O", "2a", 0, 0, 0.0609], ["S", "2b", "1/3", "2/3", 0.3107]]}}, "notes_on_the_results": {"notes": ["Relaxed CaZnOS: space group P6_3mc, 8 atoms in the primitive cell, 17.71 Å³ per atom, 3.60 g/cm³", "Neighbours: Ca has 3 O at 2.30 Å and 3 S at 3.06 Å [CaO₃S₃ octahedron, angles 76 to 110°; 1 more S at 3.61 Å]. Zn has 1 O at 1.92 Å and 3 S at 2.38 Å [ZnOS₃ tetrahedron, angles 105 to 114°]. O has 1 Zn at 1.92 Å and 3 Ca at 2.30 Å. S has 3 Zn at 2.38 Å and 3 Ca at 3.06 Å. The shortest Ca–Zn distance is 3.43 Å, Ca–Ca 3.77 Å and Zn–Zn 3.77 Å.", "Formation energy: −2.132 eV per atom, from fcc Ca (space group Fm-3m), hcp Zn (space group P6_3/mmc), O₂ molecules and orthorhombic S₈ (space group Fddd).", "Magnetism: no moments survive from a start with parallel spins.", "Band gap (LAK): 3.65 eV, direct, at Γ."]}, "run_times": {"this_calculation": ["VASP, LAK single point, 2 runs (8 atoms): 1.7 min (50 k-points, spin-polarised, light settings) and 2.7 min (192 k-points) on 4 vCPUs (Intel Xeon).", "The learned potential PET-OMat, finite-difference Hessian to precondition DFT's relaxation (8 atoms): 10 s on 4 vCPUs (Intel Xeon).", "VASP, LAK relaxation (8 atoms, 50 k-points, 3 steps): 4.0 min on 4 vCPUs (Intel Xeon).", "VASP, LAK single point with band energies (8 atoms, 72 k-points, bands at 66 k-points): 7.5 min on 4 vCPUs (Intel Xeon).", "Together these used 64 vCPU-minutes."]}}